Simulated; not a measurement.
{"formula": "BaAu3Zn2", "space_group": "Cmcm", "property": "Mössbauer parameters", "of": {"nucleus": "197Au"}, "method": {"name": "r²SCAN", "program": "dft", "known_error": "Those of linear gold(I) were 11 to 38% too small, and those of square-planar gold(III) up to 1.9 mm/s off, most of all where the measured one is near zero."}, "notes": ["Spin–orbit coupling is left out, which can move the gradients at and beside Au. In our tests it moved some heavy elements' by next to nothing, and Bi's in Bi₂Se₃ by over half.", "Where the asymmetry is near 1, the signs and Vzz's axis say little.", "The line was fitted to shifts from −1.47 to +2.45 mm/s, so one outside that range may be further off."], "values": {"sites": {"Au1": {"isomer_shift_mm_per_s": null, "quadrupole_splitting_mm_per_s": -1.93, "Vzz_1e21_V_per_m2": -17.1, "asymmetry": 0.62, "Vzz_axis": "along a"}, "Au2": {"isomer_shift_mm_per_s": null, "quadrupole_splitting_mm_per_s": 2.75, "Vzz_1e21_V_per_m2": 22.5, "asymmetry": 0.98}}}, "structure": {"cell": {"a": 10.968, "b": 8.642, "c": 5.489}, "sites": [["Ba", "4c", 0, 0.178, 0.25], ["Au", "4c", 0, 0.5724, 0.25], ["Au", "8g", 0.1918, 0.7842, 0.25], ["Zn", "8e", 0.2972, 0, 0]], "relaxed_in": "r²SCAN", "starting_structure": "a calculated one from the Open Quantum Materials Database"}, "ground_state": {"method": "r²SCAN", "program": "dft", "energy_above_hull_meV_per_atom": 0, "magnetic_order": "none"}, "notes_on_the_results": {"notes": ["The parameters are for atoms at rest. Velocities are for the γ ray of 77.3 keV. The splitting has the sign of eQVzz, for the ground level's tabulated quadrupole moment Q of +547 mb (Stone, IAEA, INDC(NDS)-0833, 2021). A site's number counts its element's sites in the structure's order.", "At Au1 the isomer shift comes out as +3.69 mm/s.", "At Au2 the isomer shift comes out as +4.25 mm/s.", "At Au2 the asymmetry is so near 1 that the quadrupole splitting and Vzz have no sign.", "By Löwdin's projections in the DFT code, Au1's d orbitals hold 9.75 electrons, and dxy + dx²−y² − (dxz + dyz)/2 − dz² is +0.02, with z along the axis of Vzz; Au2's d orbitals hold 9.76 electrons, and dxy + dx²−y² − (dxz + dyz)/2 − dz² is +0.03, with z along the axis of Vzz. These counts move charge from anions to cations, so they compare only between sites with like neighbours, and to about 0.03 electron. A positive imbalance makes Vzz more positive, but uneven p orbitals, which aren't counted, often outweigh it.", "The isomer shift is against a source in Pt, from the density at the nucleus by a straight line that is fitted to the measured shifts of 12 sites. It misses those by nearly a fifth of their range, so the shift isn't given as a value."]}, "run_times": {"this_property": ["r²SCAN single point with electric field gradients (12 atoms, 720 k-points): 2.6 min on 4 vCPUs (Intel Xeon).", "r²SCAN single point with electric field gradients on a coarser k-mesh as a check (12 atoms, 360 k-points): 63 s on 4 vCPUs (Intel Xeon).", "r²SCAN single point (12 atoms, 360 k-points): 17 s on 16 vCPUs (AMD EPYC).", "Together these used 19 vCPU-minutes."]}}